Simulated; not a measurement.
{"formula": "Ca6ZnAl2", "space_group": "Immm", "property": "plasma frequency and Fermi velocity", "method": {"name": "r²SCAN", "program": "The DFT code and BoltzTraP2 26.3.1", "known_error": "In our tests on 28 metals, its plasma frequencies missed the measured ones by 13% in the median and were mostly too high, most of all in the magnets Fe and FeSn, at 1.7 and 2.6 times the measured."}, "notes": ["BoltzTraP2 interpolated the bands from 3187 irreducible k-points. The sums over the Fermi surface are at 300 K, without spin–orbit coupling. The plasma frequency is Drude's, unscreened. All electrons are taken to have one mean free path λ, which isn't calculated. Correlations that make electrons heavier are left out.", "These are the figures of the magnetic order that is given, and can change much with that order.", "The remaining notes are on the crystal's structure and ground state.", "r²SCAN can give a metal moments that are too large, or that the real one lacks, and can choose the wrong order."], "values": {"plasma_frequency_eV": 2.2, "rms_fermi_velocity_1e5_m_per_s": 2.83, "resistivity_times_mean_free_path_1e-16_ohm_m2": 31.9, "lowest_plasma_frequency_eV": 1.52, "highest_plasma_frequency_eV": 3.06, "resistivity_times_mean_free_path_along_best_axis_1e-16_ohm_m2": 18.4, "resistivity_times_mean_free_path_along_worst_axis_1e-16_ohm_m2": 56.6, "spin_polarisation_of_current_percent": 1}, "structure": {"cell": {"a": 10.098, "b": 10.462, "c": 10.93}, "sites": [["Ca", "8l", 0, 0.2939, 0.3294], ["Ca", "8m", 0.1951, 0, 0.2496], ["Ca", "8n", 0.1761, 0.2661, 0], ["Zn", "2a", 0, 0, 0], ["Zn", "2c", 0.5, 0.5, 0], ["Al", "4e", 0.3626, 0, 0], ["Al", "4j", 0.5, 0, 0.3817]], "relaxed_in": "r²SCAN", "starting_structure": "a calculated one from the Alexandria database"}, "ground_state": {"method": "r²SCAN", "program": "dft", "energy_above_hull_meV_per_atom": 77, "magnetic_order": "ferromagnetic"}, "notes_on_the_results": {"notes": ["The plasma frequency is 3.06 eV along c, 1.70 along a and 1.52 along b, with a root mean square of 2.20.", "The resistivity times λ is 18.4 × 10⁻¹⁶ Ω m² along c, 45.2 along a and 56.6 along b, with a harmonic mean of 31.9.", "The mean plasma frequency is 1.56 eV for the majority spin and 1.55 eV for the minority spin, which add in squares. In these sums the two spins have 0.50 and 0.25 states per eV and atom, with root-mean-square velocities of 2.46 and 3.47 × 10⁵ m/s. With one relaxation time, the current's spin polarisation is 1%, in favour of the majority spin."]}, "run_times": {"this_property": ["r²SCAN single point with band energies, 15 runs (18 atoms, 192 k-points, spin-polarised): from 69 s (bands at 27 k-points) to 3.6 min (bands at 797 k-points) on 16 vCPUs (AMD EPYC), summing to 38 min.", "BoltzTraP2, band interpolation and Boltzmann transport, 5 runs (18 atoms): from 3 s (20 bands, 27 irreducible k-points) to 13 s (21 bands, 1,166 irreducible k-points) on 4 vCPUs (AMD EPYC), summing to 31 s.", "BoltzTraP2, band interpolation and Boltzmann transport (18 atoms, 22 bands, 3,187 irreducible k-points): 39 s on 32 vCPUs (Intel Xeon).", "Together these used 10 vCPU-hours."]}}